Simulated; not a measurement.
{"formula": "Eu2Mg3H10", "space_group": "C2/m", "property": "orbital make-up of the electronic states", "method": {"name": "r²SCAN, with Löwdin's projections of the states", "program": "our DFT code", "known_error": "In our tests on 61 crystals, our DFT code and VASP agreed within 0.05 eV on a centre and 1 point on a share nine times in ten, but another choice of orbitals often changes a share by 10 to 60% of itself, and typically moves a centre by 0.1 eV, or by 0.3 for an early metal's d and 0.7 for a metal's p."}, "notes": ["Our DFT code projects the states on free atoms' orbitals, made orthogonal by Löwdin's method, and our own script averages over energy, so counts and shares are approximate.", "A shell's centre is the mean energy of the middle 80% of its filled states, over all its element's atoms, and its marks are the means around their 10% and 90% points. Its count includes its share of the bonds, so a formally empty shell has one too.", "Energies are from the valence-band top, and states are counted down to −12 eV, or −17 for Eu 5d. A shell may have gaps between its marks, so its centre is a mean and needn't be a level. Weight in a distant band can pull a mark far out, and the centre too.", "The shares of the highest filled and the lowest empty state are means over any states that are degenerate with them. Those within 0.3 eV can differ, since a flatter band nearby can outweigh that state.", "The rest of the states lies in shells that aren't named, such as most elements' outer s, or in no orbital, as between the atoms. Most metals' empty p shells aren't projected on, so their neighbours' counts and shares take in part of that weight.", "The d shell of Eu is wide enough to take in part of the neighbours' states, so its weight in the filled states can be too high.", "These states are calculated without spin–orbit coupling, which would split Eu 4f.", "The remaining notes are on the crystal's structure and ground state.", "The measured crystal that matches it was made under high pressure, and may be only metastable at normal pressure.", "r²SCAN can make the volume of a compound of divalent Eu 5% too small.", "r²SCAN puts europium's filled 4f states too high, so the real gap may be much wider than r²SCAN's.", "r²SCAN can choose the wrong magnetic order, or give one to a crystal that really has none."], "structure": {"cell": {"a": 17.378, "b": 5.62, "c": 7.246, "beta": 110.93}, "sites": [["Eu", "4i", 0.1165, 0, 0.722], ["Eu", "4i", 0.2231, 0, 0.3186], ["Mg", "4g", 0, 0.2415, 0], ["Mg", "4i", 0.3245, 0, 0.9755], ["Mg", "4i", 0.4248, 0, 0.5524], ["H", "4e", 0.25, 0.25, 0], ["H", "4h", 0, 0.2642, 0.5], ["H", "4i", 0.0118, 0, 0.1919], ["H", "4i", 0.2598, 0, 0.7019], ["H", "4i", 0.3638, 0, 0.2579], ["H", "4i", 0.4808, 0, 0.823], ["H", "8j", 0.1151, 0.2244, 0.0337], ["H", "8j", 0.1542, 0.2526, 0.4817]], "relaxed_in": "r²SCAN", "starting_structure": "a calculated one from the Materials Project"}, "values": {"filled_shells": {"Eu 5d": {"electrons_per_atom": 1.5, "centre_eV": -4.81, "lower_mark_eV": -6.7, "upper_mark_eV": -3.1}, "Eu 4f": {"electrons_per_atom": 7.0, "centre_eV": -0.26, "lower_mark_eV": -0.3, "upper_mark_eV": -0.2}, "H 1s": {"electrons_per_atom": 1.4, "centre_eV": -4.88, "lower_mark_eV": -7.3, "upper_mark_eV": -3.3}}, "shares_within_0.3_eV_of_the_valence_band_top_percent": {"Eu 4f": 98, "H 1s": 1, "Eu 5d": 1}, "shares_within_0.3_eV_of_the_conduction_band_bottom_percent": {"Eu 5d": 59, "Eu 4f": 8, "H 1s": 5, "the rest": 28}, "shares_of_the_highest_filled_state_percent": {"Eu 4f": 88, "H 1s": 10, "Eu 5d": 1, "the rest": 1}, "shares_of_the_lowest_empty_state_percent": {"Eu 5d": 59, "Eu 4f": 9, "H 1s": 6, "the rest": 26}, "other_spins_edge_below_the_valence_band_top_eV": 2.49, "other_spins_edge_above_the_conduction_band_bottom_eV": 0.45, "top_and_bottom_have_opposite_spins": false}, "ground_state": {"method": "r²SCAN", "program": "our DFT code", "energy_above_hull_meV_per_atom": 14, "magnetic_order": "ferromagnetic"}, "run_times": {"this_property": ["Our DFT code, r²SCAN single point with density of states (30 atoms, 180 k-points, 968-point k-mesh for the density of states, spin-polarised): 2.1 min on 16 vCPUs (AMD EPYC)."]}}